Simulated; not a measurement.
{"step": "Si3H8* → SiH3SiH2SiH2* + H*", "covered_by": "F*, 12 in the cell, or 12.3 a nm²", "face": "CsCl-type RuSi(110)", "about": "Part of a network of reactions for the thermal atomic layer deposition of RuSi on itself. The slab was cut from the crystal at rev-vdW-DF2's lattice (a = 2.931 Å), and is 6.3 Å thick, with its lowest 50% of atoms held and Ru and Si outermost. In rev-vdW-DF2 it had the lowest surface energy of 8 endings of 5 low-index faces that aren't polar, each in its smallest cell, at chemical potentials midway between those of the film's equilibria with its two neighbouring solids. In rev-vdW-DF2's tests of this slab with Cl, CO and an adatom, a finer k-mesh than the energies' moved an energy of adsorption by up to 0.03 eV (1.5%), a wider cell (where the site was the same) by 0.02 eV (1.1%), and more held layers by 0.04 eV (2.2%), where the percentages are of those energies' mean size. The film is taken to be this form of the crystal, though it may grow in another, or be amorphous.", "method": "Plane-wave PAW DFT in our DFT code. rev-vdW-DF2 made the structures and vibrations, from starts that learned potentials proposed, and r²SCAN+rVV10, optB88-vdW and RPBE are single points on those structures. optB88-vdW is close kin to rev-vdW-DF2, so their agreement shows little. RPBE has no dispersion, so it binds large fragments too weakly, to the slab and to each other. A star marks what is adsorbed. Energies are electronic, with no zero-point energy unless they say so. PET-MAD ran with D3 dispersion. The slab is Ru32Si32, with its lowest 32 atoms held, in a cell of 0.97 nm² by 25 Å, with a dipole correction. Its k-mesh is 2×2 shifted for structures and 3×3 for energies, which are extrapolated from a Gaussian smearing of 0.2 eV. Each energy had a search for lower electronic states. rev-vdW-DF2's also tested for a magnet, and the other methods have spin only where it found one. In a bond or a structure the slab's atoms are marked (s) and the layer's (l), and z is from the slab's highest atom under the layer alone. Atoms count as bonded within 1.22 times the sum of their covalent radii plus 0.1 Å, and hollows of different stacking aren't told apart. Wavenumbers are with the slab held still, so by the reduced mass the stretch of a bond to one of its atoms is too low, by up to about half where that atom is much the lighter. The layer is held still too, so the stretch of a heavy atom's bond to one of its light atoms can be several times too low. The layer's copies are spectators, and whatever the equation names is added to them. Every structure has that same count, which stay whole on the slab but are arranged anew, and its energy is taken against the layer alone, as its own search arranged it, which needn't be the lowest way. What is added can squeeze the spectators into the rest of a small cell, which can cost more than on a wide face at this coverage. Only a metal atom that is added, bare or in a complex, may bond to spectators, and not if one of its ligands is their like. Any other bond to one counts as another species, and so as another step. Whether such a layer would form, or last at a process's temperature, isn't tested here. Each reactant and product is at its lowest found, in a cell of its own with the whole layer. But Si3H8* was sought by landing the free molecule, so a lower form may lie behind a barrier. A path may pass through such a form, and the values still count from the given one.", "the_layer_alone_in_rev-vdW-DF2": {"copies_by_their_bonds": {"F to 1 Si": 10, "F to 1 Ru and 1 Si": 2}, "it_rebuilds_the_face": "It moves atoms of the slab by up to about 1.7 Å."}, "search": "The learned potential PET-MAD began 18 scans and 40 guesses with the bonds half made, tried tops in 64 further arrangements of the spectators, and refined the lowest. A further search put DFT's top on the clean face among the spectators. DFT tried only the lowest few paths, and a lower one may exist. Moves between sites, of the spectators too, are taken to be faster than the step.", "known_errors": ["Against 15 barriers of small molecules on Ru, Rh, Ir and NiAl, derived from measurements (three are those of functionals that match molecular beams, one of them RPBE), the mean absolute error was 0.41 eV (46% of the mean size) in rev-vdW-DF2, 0.50 (55%) in r²SCAN+rVV10, 0.35 (39%) in optB88-vdW and 0.16 (18%) in RPBE. On average rev-vdW-DF2 put the 7 from the gas 0.56 eV (77%) too low, the 5 splittings on the surface 0.29 eV (31%) too low and the 3 recombinations 0.28 eV (22%) too high. In rev-vdW-DF2, 29 differences between them of over 0.2 eV (0.87 on average) were 58% off, and 86% had the right sign. So rev-vdW-DF2 missed our pass mark (0.2 eV and 25%, with differences under 50% off and 85% right in sign). RPBE met it. Trends between faces are barely tested. No measured case had a halogen, a precursor or a large ligand, or was on Mo or a silicide.", "That check is of clean faces. Among spectators only two values were checked, water's binding among O on Ru and CO's barrier to burning among O on Rh (with 0.44 of a layer, against the measured 0.5), and the mean absolute error was 0.18 eV (20% of the mean size) in rev-vdW-DF2, 0.33 (37%) in r²SCAN+rVV10, 0.18 (21%) in optB88-vdW and 0.27 (30%) in RPBE. These are too few for a pass.", "A lower arrangement may exist. A fragment that is no step's reactant has seldom had such a start.", "Of 161 random states and tops on covered faces, a search twice as long from another seed found one lower by over 0.1 eV for 29 (18%), by 1.12 eV at most, and only a higher one for 25. It found one for 1 of the 2 that had none.", "In 14 random cases with no spin in the narrower cells, VASP's r²SCAN+rVV10 gave the saddles' heights over their two ends within 0.008 eV of this program's on average (1.0% of their mean size), and 0.04 eV at worst."], "outcome": "The top is a saddle that was converged on DFT's forces, with a negative curvature along its mode. DFT relaxations from its two sides gave the structures before and after it. Those could stop at 0.05 eV/Å, so either may be a shelf and no true minimum.", "top_above_the_reactants_eV": {"covered": {"rev-vdW-DF2": 0.43, "r²SCAN+rVV10": 0.45, "optB88-vdW": 0.42, "RPBE": 0.45, "range": "0.03 eV, 7% of their mean size (0.03 eV without RPBE)"}, "clean": {"r²SCAN+rVV10": 0.78, "optB88-vdW": 0.65, "RPBE": 0.78}}, "top_above_the_free_molecule_eV": {"covered": {"rev-vdW-DF2": -0.91, "r²SCAN+rVV10": -0.95, "optB88-vdW": -0.87, "RPBE": 0.57, "range": "1.52 eV, 184% of their mean size (0.08 eV without RPBE)", "signs": "differ, but only by RPBE's"}, "clean": {"rev-vdW-DF2": -3.13, "r²SCAN+rVV10": -3.46, "optB88-vdW": -2.83, "RPBE": -1.58}}, "top_above_the_products_eV": {"covered": {"rev-vdW-DF2": 0.51, "r²SCAN+rVV10": 1.07, "optB88-vdW": 0.12, "RPBE": -0.51, "range": "1.58 eV, 286% of their mean size (0.95 eV without RPBE)"}, "clean": {"r²SCAN+rVV10": 0.56, "optB88-vdW": 0.49, "RPBE": 0.63}}, "reaction_energy_eV": {"covered": {"rev-vdW-DF2": -0.07, "r²SCAN+rVV10": -0.62, "optB88-vdW": 0.29, "RPBE": 0.96, "range": "1.58 eV, 326% of their mean size (0.91 eV without RPBE)", "signs": "differ"}}, "rise_of_the_top_from_the_clean_face_eV": {"r²SCAN+rVV10": 2.51, "optB88-vdW": 1.95, "RPBE": 2.15, "signs": "agree"}, "entrance": "PET-MAD pressed the molecule through the layer onto the slab and lifted it off in several ways, and DFT relaxed only the highest point of the lowest one or two, with the height of its centre held and springs that keep its bonds from stretching far, which can raise it. A point whose layer then moved by over 0.8 Å is passed over, so the easiest way in may be lower. It lay 4.5 Å from the slab, and at -0.10 eV against the free molecule in rev-vdW-DF2. So no clear barrier over the gas was seen, but the potential may hide one further in. The layer moved by up to 0.3 Å in that relaxation, so a point further in may lie higher.", "rates": {"about": "By transition-state theory, at kT/h over the highest in free energy of the top and the two sides, with no tunnelling, diffusion or count of equivalent paths. Where two fragments meet, a constant is per site, and is to be multiplied by both coverages. The adsorbate's atoms vibrate harmonically on a rigid slab, with imaginary modes and those under 50 cm⁻¹ raised to that, which understates the entropy of what is loosely bound. They leave out the layer's own vibrations and the entropy of its arrangements.", "°C": [200, 300, 400], "forward": {"rev-vdW-DF2_zero_point_change_to_the_top_eV": -0.04, "rev-vdW-DF2_prefactor_over_the_top_at_300_°C_per_s": "7.6e+12", "log10_rate_constant_per_s": {"rev-vdW-DF2": [8.7, 9.5, 10.0], "r²SCAN+rVV10": [8.5, 9.3, 9.8], "optB88-vdW": [7.5, 8.1, 8.5], "RPBE": [0.3, 2.2, 3.5], "range": [8.4, 7.3, 6.5], "range_without_RPBE": [1.2, 1.4, 1.5]}}, "backward": {"rev-vdW-DF2_zero_point_change_to_the_top_eV": -0.08, "rev-vdW-DF2_prefactor_over_the_top_at_300_°C_per_s": "1.0e+15", "log10_rate_constant_per_s": {"rev-vdW-DF2": [10.3, 11.2, 11.9], "r²SCAN+rVV10": [4.2, 6.2, 7.6], "optB88-vdW": [13.0, 13.1, 13.1], "RPBE": [13.0, 13.1, 13.1], "range": [8.8, 6.9, 5.5], "range_without_RPBE": [8.8, 6.9, 5.5]}}, "from_the_gas": {"about": "Of an ideal gas that is trapped at every collision, and then either leaves or takes this step, on 15 sites a nm². It assumes a free way to where the path begins, which may be a ready hole in the layer, so the real chance may be orders of magnitude lower.", "collisions_per_site_and_s_at_10_Pa": [8400.0, 7600.0, 7000.0], "log10_chance_per_collision_if_the_way_in_is_free": {"rev-vdW-DF2": [0.0, 0.0, -0.1], "r²SCAN+rVV10": [0.0, 0.0, 0.0], "optB88-vdW": [0.0, -0.3, -1.1], "RPBE": [-20.5, -18.2, -16.6], "range": [20.5, 18.2, 16.6], "range_without_RPBE": [0.0, 0.3, 1.1]}}}, "in_rev-vdW-DF2": {"apart": {"Si3H8*": "Si to 2 Ru; H to 1 Ru (×2)", "H*": "H to 2 Ru", "SiH3SiH2SiH2*": "Si to 2 Ru and 1 Si (×2); Si to 2 Ru and 2 Si; H to 1 Ru and 1 Si"}, "along_the_path": {"before": {"eV_against_the_top_on_the_structures_mesh": -0.42, "parting_Si1–H3_Å": 1.8, "bonded": "Si to 2 Ru; H to 1 Ru (×2)"}, "top": {"eV_against_the_top_on_the_structures_mesh": 0.0, "parting_Si1–H3_Å": 2.85, "bonded": "Si to 2 Ru and 1 Si; H to 1 Ru; H to 1 Ru and 1 Si"}, "after": {"eV_against_the_top_on_the_structures_mesh": -0.08, "parting_Si1–H3_Å": 3.29, "bonded": "Si to 2 Ru and 1 Si; H to 1 Ru; H to 2 Ru"}}, "at_the_top": {"bonds_to_the_slab_Å": {"Si1–Ru(s)": [2.44, 2.63], "Si1–Si(s)": [2.85], "H2–Ru(s)": [1.7], "H3–Ru(s)": [1.67], "H3–Si(s)": [1.9]}, "own_bonds_Å": {"Si1–H2": 1.72, "Si1–H4": 1.49, "Si1–Si5": 2.37, "Si5–H6": 1.49, "Si5–H7": 1.5, "Si5–Si8": 2.35, "Si8–H9": 1.5, "Si8–H10": 1.49, "Si8–H11": 1.49}, "bader_charge_e": 0.25, "bader_charges_e": {"Si1": 1.06, "Si5": 1.4, "Si8": 2.08}, "work_function_eV": {"the_layer_alone": 6.87, "with_it": 6.28}, "wavenumbers_cm-1": "563i 27 61 92 104 150 216 240 255 354 381 450 457 488 516 639 674 725 808 832 895 899 918 923 1150 1635 1701 2124 2144 2147 2174 2182 2190", "to_the_nearest_spectators_Å": ["H3–F(l) 1.96", "H2–F(l) 2.49", "H3–F(l) 2.89"], "structure_Å": "Si1 0.00 0.00 0.76; H2 -0.59 -1.56 0.32; H3 1.97 1.72 -0.38; H4 -1.31 0.33 1.40; Si5 1.36 -0.35 2.66; H6 2.74 0.17 2.44; H7 0.66 0.54 3.63; Si8 1.39 -2.55 3.52; H9 1.72 -2.39 4.97; H10 2.44 -3.36 2.86; H11 0.05 -3.18 3.39; Si(s) -1.60 1.64 -0.93; Ru(s) 0.67 1.17 -1.28; Ru(s) -0.62 -1.41 -1.37; Si(s) 0.80 3.17 0.03; F(l) 3.61 0.81 0.19; F(l) -1.55 -3.85 0.50; F(l) 4.26 3.35 0.30"}}, "notes": ["Where a top lies below the reactants or the products, the barrier is only the rise to the higher of those.", "In RPBE the reactant lies above the free molecule at this structure, so barriers and rates from that state mean little there."], "doubts": ["Some of these results are doubtful; see the notes after them."], "notes_on_the_results": {"doubts": ["Si3H8*, with the layer, moves an atom of the slab by about 1.97 Å, so it doesn't simply lie on the face as that was cut.", "In rev-vdW-DF2 3 of 7 starts of Si3H8* didn't stay as they were. The lowest of those moved an atom of the surface by 3.4 Å, 0.07 eV above the given state.", "On PET-MAD 43 of 112 starts of Si3H8* broke up, so it may split where it reaches the slab, as most of those starts put it in a ready hole in the layer. Its state is only the lowest that stayed whole.", "On PET-MAD 82 of 112 starts of Si3H8* on the clean face broke up, so it may split as it lands. Its state is only the lowest that stayed whole.", "H*, with the layer, moves an atom of the slab by about 2.11 Å, so it doesn't simply lie on the face as that was cut.", "In rev-vdW-DF2 2 of 5 starts of H* didn't stay as they were. The lowest of those moved an atom of the surface by 2.4 Å, 0.26 eV above the given state.", "SiH3SiH2SiH2*, with the layer, moves an atom of the slab by about 2.2 Å, so it doesn't simply lie on the face as that was cut.", "In rev-vdW-DF2 2 of 5 starts of SiH3SiH2SiH2* didn't stay as they were. The lowest of those moved an atom of the surface by 2.3 Å, 0.61 eV below the given state, which may be short-lived.", "The top, with the layer, moves an atom of the slab by about 1.98 Å, so it doesn't simply lie on the face as that was cut.", "The top is taken against the reactant's rearranged layer too.", "The clean face's top moves an atom of the slab by 0.83 Å, so it doesn't simply lie on the face as that was cut."]}, "run_times": ["a search for a fragment's layers with the learned potential PET-MAD (84 atoms): 1,757 s on 16 vCPUs (AMD EPYC).", "anneals by molecular dynamics, and relaxations with a learned potential, and not DFT (76 atoms): 115 s on one shared H100.", "relaxations with a learned potential, and not DFT (76 atoms): 3 s on one shared H100.", "rev-vdW-DF2 relaxation of a slab in our DFT code, 5 runs (76 atoms): 64 to 123 s each on 16 vCPUs (AMD EPYC, Intel Xeon).", "rev-vdW-DF2 single point on a slab in our DFT code, with a search for lower electronic states, 6 runs (76 to 87 atoms): 32 to 651 s each on 16 vCPUs (AMD EPYC, Intel Xeon).", "a search for a fragment's poses with the learned potential PET-MAD (75 atoms): 944 s on 16 vCPUs (AMD EPYC).", "a search for a step's saddles with the learned potential PET-MAD, 3 runs (75 to 87 atoms): 584 to 1,253 s each on 16 vCPUs (AMD EPYC, Intel Xeon).", "a search for a fragment's poses among spectators with the learned potential PET-MAD (87 atoms): 1,933 s on 16 vCPUs (Intel Xeon).", "rev-vdW-DF2 search for a saddle and its ends in our DFT code, with the learned potential PET-MAD choosing the steps (87 atoms): 1,453 s on 16 vCPUs (Intel Xeon).", "r²SCAN+rVV10 single point on a slab in our DFT code, with a search for lower electronic states, 3 runs (76 to 87 atoms): 136 to 344 s each on 16 vCPUs (AMD EPYC, Intel Xeon).", "optB88-vdW single point on a slab in our DFT code, with a search for lower electronic states, 3 runs (76 to 87 atoms): 60 to 93 s each on 16 vCPUs (AMD EPYC, Intel Xeon).", "RPBE single point on a slab in our DFT code, with a search for lower electronic states, 3 runs (76 to 87 atoms): 21 to 45 s each on 16 vCPUs (AMD EPYC, Intel Xeon).", "rev-vdW-DF2 force constants of an adsorbate by finite differences in our DFT code, 2 runs (87 atoms): 688 to 728 s each on 16 vCPUs (Intel Xeon)."]}